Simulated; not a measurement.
{"film": "Ir", "face": "Ir(100)", "precursor": "Ir(CH2CHCHCH2)Cp", "co_reactants": ["O2", "H2"], "abbreviations": {"CpH": "cyclopentadiene, C5H6", "Cp": "cyclopentadienyl, C5H5"}, "about": "A calculated cycle of thermal atomic layer deposition (ALD), in growth on one face of the film itself, so it says nothing of nucleation on another material. Its values are calculated, and use a measurement only where they say so. The precursor and the process may never have been tried, and volatility wasn't calculated. * marks an adsorbed species, (g) a gas and (s) a solid. Formulas show which atoms are joined, and no multiple bonds.", "caveat": "In rev-vdW-DF2's tests of this slab with Cl, CO and an adatom, a finer k-mesh than the energies' moved an energy of adsorption by up to 0.009 eV (0.5%), a wider cell (where the site was the same) by 0.02 eV (0.9%), and more held layers by 0.06 eV (3.3%), where the percentages are of those energies' mean size. This face is as it was cut. A real clean Ir(100) takes on a denser, nearly hexagonal top layer, which many adsorbates undo, and which wasn't calculated.", "series": ["Thermal ALD on Ir(100) with O2 and then H2, in which the metal's precursor changes", "Thermal ALD on Ir(100) from Ir(CH2CHCHCH2)Cp, in which the co-reactant changes", "Thermal ALD from Ir(CH2CHCHCH2)Cp and O2 and then H2, in which the film or its face changes"], "conditions": "Ir(CH2CHCHCH2)Cp at 10 Pa for 2 s, then O2 at 100 Pa for 10 s, then H2 at 100 Pa for 10 s, each followed by 5 s in vacuum.", "method": {"slab": "The slab was cut from the crystal at rev-vdW-DF2's lattice (a = 3.859 Å), and is 7.7 Å thick, with its lowest 60% of atoms held. In rev-vdW-DF2 its surface energy is 22% above that of the lowest face that was tried, (111).", "dft": "Plane-wave PAW DFT in our DFT code. Each adsorbed fragment and each step was calculated alone on a slab about 11 to 14 Å wide. Learned potentials proposed poses and paths, and rev-vdW-DF2 gave the structures and the adsorbates' harmonic vibrations. r²SCAN+rVV10, optB88-vdW and RPBE are single points on those. optB88-vdW is close kin to rev-vdW-DF2, so their agreement shows little. RPBE has no dispersion, and can leave a molecule unbound on those structures, which acts as a false barrier to its landing, so its kinetics means little for bulky precursors.", "network": "The steps were listed by rule: the loss of each ligand, the scissions of small fragments, chosen transfers of H and of ligands, and the ways to volatile products. A step outside that list may be faster. A metal complex or silane that any of our cycles doses is taken only in the pose in which it lands, even where a step makes it on the face. Some have a form that is lower by 0.2 to about 2 eV, so such a step can be far too slow. A larger ligand breaks down only by the one or two routes that a rough search with the learned potential PET-MAD found easiest, and takes H in one order. That choice matters: for one Ru precursor, adding other cycles' carbon fragments cut the growth 7 to 600 times, and the precursor's own deposition thousands of times.", "rates": "Harmonic transition-state theory, on the adsorbates' own modes less a saddle's lowest, with those under 50 cm⁻¹ raised to that, and ideal gases with their full entropy. There's no tunnelling, and equivalent paths count once. Diffusion and a molecule's landing in its adsorbed state are assumed to have no barrier. An atom joins or leaves a solid, with no barrier, as a bare adatom. On a flat face a lone one usually lies well above the solid, so the last ligand may leave more easily at a real step or island. A metal atom can also do so with one of the face's O, as at a kink, and in a further run with one halogen. Either can give etching, which may or may not be real. Where DFT's layers of a compound film's own elements, or of Al or Zn, gather into islands, atoms also pass straight between those and the solids, which can speed etching as well as growth, though a step's values are a lone adatom's. Other atoms first have to leave theirs.", "simulation": "Our own mean-field rate equations, with 15 sites a nm² and nothing fitted to measurements, ran from the clean face for up to 100 cycles. Residues can go on building up for thousands, so even a growth that isn't marked as still changing may later fall, or stop. By-products never return, one with a metal, Si or B but no C or H leaves no faster than its vapour pressure in that functional allows (where it isn't also a reactant, and the calculated solids and 100 Pa of O2 can make it up; RPBE's is often many powers of ten above the others', and can give false etching), and the face keeps its structure. In a cycle, residues stay on top and block the face, and a solid that their chemical potentials favour is only noted. The precursor was also run by itself, on the steps that all its cycles on this face share, and once more with its metal's carbides, nitrides, oxides and phosphides free to grow and one atomic layer of the film within reach. Any carbon of its own can also become graphite, with no barrier, in a third such run, and in no other. In those three its own O, and its N except on a nitride, are crowded as its other fragments are. No other solid has a surface of its own, so the model can miss the growth of an oxide that ends a real window. The cycles ended sooner only where they repeated exactly, or were very slow to integrate. Any others are marked as still changing if their deposit varied by over 5% plus 0.005 atoms a nm² in the last 30, unless they swing. A swing's mean can depend on the time steps. Bare foreign adatoms that are under 1e-20 a site name no solid, unless the face also holds islands of them, or bare carbon chains.", "crowding": "A fragment's binding weakens as in DFT's layers of it, or of one with the same two or more atoms other than H, and steeply beyond the densest, which a small cell can make too sharp for a large ligand. Any other, and NH3, is raised by the layer's spreading pressure times its van der Waals footprint, and if it's volatile by at most its binding. Any attraction in DFT's layers is left out, unless single atoms gather into islands. A gas with a calculated vapour pressure counts as volatile above 1e-4 Pa, a sharp switch that can itself start or stop the growth. Only this cycle's own layers lend their curves, so another cycle on this face may crowd the same fragment differently. A molecule that may lie on top of the layer takes almost no room, so one that evaporates slowly can pile up past a layer. A metal complex's saddle is raised as its reactants are, and any other by the mean of its two sides. There are no hydrogen bonds between unlike species, so NH3 and H2O are hindered too much. In 5678 of our rev-vdW-DF2 calculations of a fragment or a saddle in a layer of another, made after this rule was chosen, the mean rise was 0.52 eV, and 0.80 eV by this rule, whose mean error was 0.50 eV (77% of the rises' mean size). 40% of those layers were of O, CO, Cl or F, and 75% on pure metals. A full layer can jam, since a step's products need their whole size in it, which can give a false lack of growth. Growth can be very sensitive to those sizes: making one residue 7% smaller cut one cycle's a hundredfold, and giving fragments that differ only in H their own sizes, in place of one, moved some onsets by over 200 K, in several functionals alike. The model also assumes that H crowds only H, that bare metal atoms crowd only each other, that a co-reactant's own O, N, halogen, Si, B, Al or Zn species crowd only each other (but for O beside a halide or oxide precursor), and that all the rest crowd each other. In DFT's layers those groups do crowd each other. The assumption stands in for a real layer's defects and for reactions on top of it, so the groups' amounts can add up to more than a real face holds. One further run has a single group. Where a layer was calculated in two cells, and its lone fragment binds more strongly in the wider one than in the narrower, that gain is left out, as is any smaller repulsion."}, "checks_against_measurements": ["This model missed our pass mark against published processes (70% of each outcome right, and temperatures within 50 K, better than guessing their median and 75% in order). So did an earlier version, whose cases guided its changes. It ran at its own doses, on flat faces, and is fitted to no case, but wasn't built blind to any. Growth counted, self-limited or not, at any temperature that the paper tried, unless one foreign solid stayed favoured. The figures are rev-vdW-DF2's. Its new cases are too few for a pass. Of 6 processes that grew the metal, it grew it in 3, but all of those are just old cases with one more dose. In 6 that grew an oxide or a nitride, it grew no metal, but nothing else either. For 7 precursors, its temperatures of decomposition were a mean 219 K from the published ones (42% of the absolute temperature; +162 K with its sign), or 120 K (23%; +40 K) if their carbon can become graphite, against 85 K for guessing their median. Many of the published ones are only upper bounds, and one is disputed. On the old cases, which are no test of the changes, it grew the metal in 19 of the 24 that did (RPBE in 4, and rev-vdW-DF2 in 2 if every adsorbate crowds every other), and wrongly in 3 of the 11 that didn't. It was off by 78 K (16%; +58 K) in 18 lowest reported temperatures of growth, against 47 K for guessing, and by 267 K (50%; +255 K) in 8 of decomposition, or 126 K (24%; +37 K) with graphite, against 86 K. Temperatures outside 50 to 650 °C count as those ends, and without graphite 9 of the 15 precursors didn't decompose below 650 °C. Most of the processes that grew the metal burn the ligands of Ru, Rh or Ir, and none confirms the model's growth from a chloride, or of a silicide or an aluminide.", "The model also missed our pass mark on published processes for Co, Cu, Ni, Pt, W and four nitrides, with no silicide or aluminide among them. They were listed beforehand, but the model was then changed after runs on closely related cycles, and a few weren't calculated. In rev-vdW-DF2 it grew the metal in 13 of 15 that did (7 if every adsorbate crowds every other, and 4 in RPBE), though two of those were only a Cu precursor's own decomposition. The count stayed at 13 until more of nitrogen's steps were added, which made it 14, but that came after these results had been seen, so the gain is no test. It grew the metal in just 2 of 12 more that had been set aside as poorer tests. It grew a conducting nitride in 2 of 10 that did, and only from 450 °C. Of 28 that gave an oxide, another nitride or nothing, it wrongly grew the conductor in 11 (4 with that crowding), and nothing in 14. With O₂ or O₃ as the only co-reactant, all 12 processes of Co, Cu, Ni and W really gave oxides, but it gave the metal in 7. It was off by a mean 122 K (23% of the absolute temperature; +89 K with its sign) in 11 lowest reported temperatures of growth, most of all on the nitrides, against 79 K for guessing their median. In 11 temperatures of decomposition, many only bounds and none on Cu or Ni, it was off by 264 K (51%; +264 K), or 135 K (26%; +84 K) with graphite, against 66 K. Those figures count as 650 °C the 2 that didn't grow below that, and the 7 that didn't decompose (1 with graphite).", "Against the tabulated enthalpies of 26 whole reactions of 12 precursors (halides, carbonyls and RuO₄), for each molecule of precursor, the mean absolute error was 1.57 eV (47% of the mean size) in rev-vdW-DF2, 1.59 (47%) in r²SCAN+rVV10, 1.94 (57%) in optB88-vdW and 1.76 (52%) in RPBE. Every one was too far uphill in every method, so the methods' spread doesn't show this error. VASP repeated three of them in all but RPBE, and was a further 0.05 to 0.36 eV uphill (2% to 13% of the error). In rev-vdW-DF2, 93 differences between them of over 0.3 eV (5.1 on average) were 15% off, and 95% had the right sign. So rev-vdW-DF2 missed our pass mark (0.5 eV and 15%). For 3 that burn two precursors' ligands, the mean absolute error was 5.53 eV (8.9% of the mean size) in rev-vdW-DF2, 4.46 (7.1%) in r²SCAN+rVV10, 5.67 (9.1%) in optB88-vdW and 4.88 (7.8%) in RPBE. So rev-vdW-DF2 missed our pass mark (the same).", "Against 15 barriers of small molecules on Ru, Rh, Ir and NiAl, derived from measurements (three are those of functionals that match molecular beams, one of them RPBE), the mean absolute error was 0.41 eV (46% of the mean size) in rev-vdW-DF2, 0.50 (55%) in r²SCAN+rVV10, 0.35 (39%) in optB88-vdW and 0.16 (18%) in RPBE. On average rev-vdW-DF2 put the 7 from the gas 0.56 eV (77%) too low, the 5 splittings on the surface 0.29 eV (31%) too low and the 3 recombinations 0.28 eV (22%) too high. In rev-vdW-DF2, 29 differences between them of over 0.2 eV (0.87 on average) were 58% off, and 86% had the right sign. So rev-vdW-DF2 missed our pass mark (0.2 eV and 25%, with differences under 50% off and 85% right in sign). RPBE met it. Trends between faces are barely tested. No measured case had a halogen, a precursor or a large ligand, or was on Mo or a silicide.", "Against 9 binding energies of H, O and small molecules on Ru, Rh and Ir, derived from measurements, the mean absolute error was 0.33 eV (29% of the mean size) in rev-vdW-DF2, 0.49 (43%) in r²SCAN+rVV10, 0.33 (29%) in optB88-vdW and 0.29 (25%) in RPBE. In rev-vdW-DF2, all of them were too strong. RPBE's error is mostly that of NH₃ and two alkanes, which it binds too weakly or not at all. In rev-vdW-DF2, 7 differences between them of over 0.2 eV (0.61 on average) were 25% off, and 100% had the right sign. So rev-vdW-DF2 missed our pass mark (0.2 eV and 25%, with differences under 50% off and 85% right in sign). Trends between faces are barely tested. No measured case had a halogen, a precursor or a large ligand, or was on Mo or a compound."], "this_network": {"fragments": 107, "steps": {"with a saddle": 179, "with no saddle on their lowest proposed path": 4, "with an estimated top": 7, "dropped, since a fragment of theirs falls apart by itself": 1, "left out for want of a value": 2}, "layers": 13, "left_out": ["Ir(CH2CHCHCH2)(Cp)* + O* → Ir(Cp)* + CH2CHCH(CH2)O*", "C2H5* → CH3* + CH2*"]}, "how_steps_are_given": "Each functional's list is the reaction energy and the barrier (electronic, in eV), and log10 of the rate constant per second at 200, 300 and 400 °C. All are for the bare face, and count from reactants that lie apart, so crowding changes them. A rate is the constant times each reactant's coverage, and a landing's is for one site at its dose's pressure. The bonds and the prefactor are rev-vdW-DF2's, and the prefactor goes with the electronic barrier at 300 °C. The lists of fastest steps rank only scissions, chosen transfers and desorption, and not additions or most other reverse steps, which may be faster.", "cycle": {"simulation": "rev-vdW-DF2's at 200 °C", "outcome": "self-limited growth", "its last cycle's balance for each Ir atom, to two figures, without traces but with side reactions, which an endless supply of gas can make huge": "Ir(CH2CHCHCH2)Cp(g) + 5.4 H2(g) + 14 O2(g) → Ir(s) + 9 CO2(g) + 11 H2O(g)", "route": "One closed route along that cycle's net flows, for one unit of Ir. Others run beside it, so its net reaction needn't be the balance. On balance this route takes up no H2.", "net": {"reaction": "Ir(CH2CHCHCH2)Cp(g) + 47/4 O2(g) → Ir(s) + 9 CO2(g) + 11/2 H2O(g)", "electronic energy, and free energy at 200, 300 and 400 °C with each gas at 1 bar, in eV": {"rev-vdW-DF2": [-50.55, -51.13, -51.33, -51.53], "r²SCAN+rVV10": [-50.1, -50.68, -50.88, -51.08], "optB88-vdW": [-50.6, -51.18, -51.38, -51.58], "RPBE": [-49.53, -50.11, -50.3, -50.51]}, "agreement": "The functionals agree on the sign at 300 °C, where they differ by up to 1.08 eV, or 2% of its mean size.", "by_other_methods": {"about": "Enthalpy at 298 K, partly from measurement. The gases and the solid's free atoms are in each method, in Gaussians, with rev-vdW-DF2's vibrations. The atoms condense by their elements' measured enthalpies of sublimation (CRC Handbook, 2000), and a compound forms from its elements in rev-vdW-DF2. It has no spin–orbit coupling, whose lowering of a heavy atom would put deposition further downhill. No rate or simulation uses it. Against the tabulated enthalpies of 12 reductions of gaseous halides and oxides by H₂, the mean absolute error was 0.46 eV (20% of the mean size) in ωB97M-V, 0.55 (23%) in ωB97M(2) and 0.35 (15%) in CCSD(T). So ωB97M-V missed our pass mark (0.5 eV and 15%). On the 26 reactions by which the slabs' methods were checked, the mean absolute error was 0.72 eV (21% of the mean size) in ωB97M-V, 0.85 (25%) in ωB97M(2) and 0.32 (9.4%) in CCSD(T). On the 3 that burn ligands, the mean absolute error was 1.68 eV (2.7% of the mean size) in ωB97M-V, 1.68 (2.7%) in ωB97M(2) and 0.32 (2.1%) in CCSD(T) (on the 1 that gave a value). No scored case had Rh or Ir.", "enthalpy_at_25_°C_eV": {"CCSD(T)": -52.85, "ωB97M-V": -52.11, "ωB97M(2)": -51.62}}}, "doses": [{"dose": "Ir(CH2CHCHCH2)Cp", "sum": "Ir(CH2CHCHCH2)Cp(g) → Ir(s) + CHCHCCHCH* + CHCCHC* + 5/2 H2(g)", "steps": [{"step": "Ir(CH2CHCHCH2)Cp(g) → Ir(CH2CHCHCH2)(Cp)*", "rev-vdW-DF2": [-1.49, 0.0, 3.7, 3.6, 3.6], "r²SCAN+rVV10": [-1.89, 0.0, 3.7, 3.6, 3.6], "optB88-vdW": [-1.43, 0.0, 3.7, 3.6, 3.6], "RPBE": [0.16, 0.16, -2.3, -1.9, -1.6]}, {"step": "Ir(CH2CHCHCH2)(Cp)* → Ir(CH2CHCHCH2)* + (Cp)*", "note": "Its lowest proposed path had no saddle. Any further barrier is the height of a pose on that path over the lowest one.", "rev-vdW-DF2": [-4.43, 10.4, 10.9, 11.3], "r²SCAN+rVV10": [-4.71, 0.27, 10.1, 10.6, 11.0], "optB88-vdW": [-4.39, 10.4, 10.9, 11.3], "RPBE": [-3.63, 10.4, 10.9, 11.2], "log10_prefactor": 13.0}, {"step": "(Cp)* → CHCHCHCHCH*", "rev-vdW-DF2": [0.34, 0.94, 3.0, 4.7, 5.9], "r²SCAN+rVV10": [0.29, 0.91, 3.4, 5.0, 6.2], "optB88-vdW": [0.36, 0.99, 2.5, 4.3, 5.6], "RPBE": [0.38, 0.98, 2.6, 4.4, 5.6], "bonds_at_the_saddle": "C–C 1.98 Å", "log10_prefactor": 13.0}, {"step": "Ir(CH2CHCHCH2)* → Ir(CH2CHCHCH)* + H*", "rev-vdW-DF2": [-0.11, 0.45, 9.5, 10.1, 10.5], "r²SCAN+rVV10": [-0.2, 0.38, 10.3, 10.8, 11.1], "optB88-vdW": [-0.02, 0.54, 8.6, 9.3, 9.9], "RPBE": [0.03, 0.65, 7.4, 8.4, 9.1], "bonds_at_the_saddle": "C–H 1.49 Å", "log10_prefactor": 14.1}, {"step": "Ir(CH2CHCHCH)* → Ir* + CH2CHCHCH*", "rev-vdW-DF2": [-0.21, 0.71, 5.4, 6.8, 7.7], "r²SCAN+rVV10": [-0.21, 0.74, 5.1, 6.5, 7.5], "optB88-vdW": [-0.25, 0.69, 5.7, 7.0, 7.9], "RPBE": [-0.1, 0.86, 3.9, 5.5, 6.6], "bonds_at_the_saddle": "Ir–C 2.57 Å", "log10_prefactor": 13.1}, {"step": "CHCHCHCHCH* → CHCHCCHCH* + H*", "note": "Its lowest proposed path had no saddle. Any further barrier is the height of a pose on that path over the lowest one.", "rev-vdW-DF2": [-0.85, 0.0, 13.0, 13.1, 13.1], "r²SCAN+rVV10": [-1.06, 0.0, 13.0, 13.1, 13.1], "optB88-vdW": [-0.8, 0.0, 13.0, 13.1, 13.1], "RPBE": [-0.77, 0.0, 13.0, 13.1, 13.1], "log10_prefactor": 13.1}, {"step": "CH2CHCHCH* → CH2CHCCH* + H*", "rev-vdW-DF2": [-0.34, 0.36, 10.6, 11.0, 11.3], "r²SCAN+rVV10": [-0.43, 10.9, 11.3, 11.6], "optB88-vdW": [-0.25, 0.46, 9.5, 10.2, 10.6], "RPBE": [-0.26, 0.43, 9.9, 10.4, 10.8], "bonds_at_the_saddle": "C–H 1.41 Å", "log10_prefactor": 14.2}, {"step": "CH2CHCCH* → CHCHCCH* + H*", "rev-vdW-DF2": [-0.31, 0.3, 11.1, 11.4, 11.7], "r²SCAN+rVV10": [-0.42, 11.6, 11.9, 12.1], "optB88-vdW": [-0.23, 0.38, 10.2, 10.7, 11.1], "RPBE": [-0.21, 0.38, 10.1, 10.7, 11.0], "bonds_at_the_saddle": "C–H 1.54 Å", "log10_prefactor": 14.0}, {"step": "CHCHCCH* → CHCCHC* + H*", "rev-vdW-DF2": [0.17, 0.84, 5.4, 6.8, 7.7], "r²SCAN+rVV10": [0.09, 0.83, 5.6, 6.9, 7.9], "optB88-vdW": [0.9, 4.7, 6.2, 7.3], "RPBE": [0.21, 0.87, 5.0, 6.5, 7.5], "bonds_at_the_saddle": "C–H 1.49 Å", "log10_prefactor": 14.2}, {"step": "2 H* → H2*, with no saddle by assumption", "times": "5/2", "note": "Many starts of H2* fell apart as they relaxed on the learned potential PET-MAD, so the simulation lets it split and rejoin with no saddle, beside any path that has one. DFT didn't test that.", "reaction_energy_eV": {"rev-vdW-DF2": 1.24, "r²SCAN+rVV10": 1.51, "optB88-vdW": 1.13, "RPBE": 1.04}}, {"step": "H2* → H2(g)", "times": "5/2", "rev-vdW-DF2": [0.05, 0.05, 11.7, 11.6, 11.6], "r²SCAN+rVV10": [0.07, 0.07, 11.5, 11.5, 11.4], "optB88-vdW": [0.06, 0.06, 11.5, 11.5, 11.5], "RPBE": [-0.03, 0.0, 12.6, 12.3, 12.2], "log10_prefactor": 12.1}, {"step": "Ir* → Ir(s)", "reaction_energy_eV": {"rev-vdW-DF2": -0.85, "r²SCAN+rVV10": -0.91, "optB88-vdW": -0.74, "RPBE": -0.7}}]}, {"dose": "O2", "sum": "CHCHCCHCH* + CHCCHC* + 47/4 O2(g) → 9 CO2(g) + 3 H2O(g) + 5/2 O*", "steps": [{"step": "CHCCHC* → 2 CHC*", "rev-vdW-DF2": [-0.23, 1.36, -0.3, 2.1, 3.9], "r²SCAN+rVV10": [-0.32, 1.38, -0.5, 1.9, 3.7], "optB88-vdW": [-0.22, 1.4, -0.8, 1.7, 3.5], "RPBE": [-0.25, 1.36, -0.3, 2.1, 3.9], "bonds_at_the_saddle": "C–C 1.84 Å", "log10_prefactor": 14.1}, {"step": "O2(g) → O2*", "times": "47/4", "rev-vdW-DF2": [-2.0, 0.0, 5.2, 5.1, 5.1], "r²SCAN+rVV10": [-1.94, 0.0, 5.2, 5.1, 5.1], "optB88-vdW": [-2.02, 0.0, 5.2, 5.1, 5.1], "RPBE": [-1.32, 0.0, 5.2, 5.1, 5.1]}, {"step": "O2* → 2 O*, with no saddle by assumption", "times": "47/4", "note": "Many starts of O2* fell apart as they relaxed on the learned potential PET-MAD, so the simulation lets it split and rejoin with no saddle, beside any path that has one. DFT didn't test that.", "reaction_energy_eV": {"rev-vdW-DF2": -2.23, "r²SCAN+rVV10": -2.42, "optB88-vdW": -2.26, "RPBE": -2.06}}, {"step": "CHCHCCHCH* + O* → CHCHCCHC* + OH*", "rev-vdW-DF2": [0.41, 0.65, 7.2, 8.2, 8.9], "r²SCAN+rVV10": [0.36, 0.68, 6.9, 7.9, 8.6], "optB88-vdW": [0.44, 0.71, 6.5, 7.6, 8.4], "RPBE": [0.42, 0.74, 6.2, 7.4, 8.2], "bonds_at_the_saddle": "C–H 1.42 Å, H–O 1.22 Å", "log10_prefactor": 13.9}, {"step": "CHCHCCHC* + O* → CHCHCCHCO*", "rev-vdW-DF2": [-0.2, 0.89, 3.3, 5.0, 6.1], "r²SCAN+rVV10": [-0.11, 0.98, 2.4, 4.2, 5.5], "optB88-vdW": [-0.18, 0.92, 3.1, 4.7, 5.9], "RPBE": [-0.39, 0.9, 3.3, 4.9, 6.1], "bonds_at_the_saddle": "C–O 2.02 Å", "log10_prefactor": 12.8}, {"step": "CHCHCCHCO* → CHCHCCH* + CO*", "rev-vdW-DF2": [-0.98, 9.8, 10.4, 10.8], "r²SCAN+rVV10": [-1.05, 0.32, 10.0, 10.5, 10.9], "optB88-vdW": [-1.0, 0.36, 9.5, 10.1, 10.6], "RPBE": [-1.15, 9.8, 10.4, 10.8], "bonds_at_the_saddle": "C–C 1.85 Å", "log10_prefactor": 13.3}, {"step": "CHCHCCH* + O* → CHCHCCHO*", "rev-vdW-DF2": [0.0, 1.12, 1.0, 3.1, 4.6], "r²SCAN+rVV10": [-0.09, 1.17, 0.5, 2.7, 4.3], "optB88-vdW": [-0.01, 1.08, 1.5, 3.5, 5.0], "RPBE": [0.04, 1.14, 0.9, 3.0, 4.5], "bonds_at_the_saddle": "C–O 2.17 Å", "log10_prefactor": 13.0}, {"step": "CHCHCCHO* → CHCHCCO* + H*", "rev-vdW-DF2": [0.07, 0.73, 8.1, 9.2, 10.0], "r²SCAN+rVV10": [0.16, 0.89, 6.4, 7.8, 8.8], "optB88-vdW": [0.1, 0.74, 8.0, 9.1, 9.9], "RPBE": [-0.14, 0.48, 10.8, 11.5, 11.9], "bonds_at_the_saddle": "C–H 1.58 Å", "log10_prefactor": 15.6}, {"step": "CHCHCCO* → CHCHC* + CO*", "rev-vdW-DF2": [-0.62, 0.45, 8.8, 9.7, 10.2], "r²SCAN+rVV10": [-0.75, 0.41, 9.2, 10.0, 10.5], "optB88-vdW": [-0.68, 0.44, 9.0, 9.8, 10.3], "RPBE": [-0.78, 0.45, 8.9, 9.7, 10.2], "bonds_at_the_saddle": "C–C 1.94 Å", "log10_prefactor": 13.6}, {"step": "CHCHC* + O* → CHCHCO*", "rev-vdW-DF2": [-0.12, 0.76, 4.9, 6.2, 7.2], "r²SCAN+rVV10": [-0.05, 0.88, 3.6, 5.2, 6.3], "optB88-vdW": [-0.09, 0.78, 4.6, 6.0, 7.0], "RPBE": [-0.29, 0.82, 4.2, 5.7, 6.8], "bonds_at_the_saddle": "C–O 2.00 Å", "log10_prefactor": 12.9}, {"step": "CHCHCO* → C2H2* + CO*", "rev-vdW-DF2": [-1.49, 0.05, 12.3, 12.4, 12.5], "r²SCAN+rVV10": [-1.59, 0.04, 12.5, 12.6, 12.6], "optB88-vdW": [-1.53, 0.07, 12.2, 12.3, 12.3], "RPBE": [-1.63, 0.05, 12.3, 12.4, 12.5], "bonds_at_the_saddle": "C–C 1.70 Å", "log10_prefactor": 12.9}, {"step": "C2H2* + O* → CHCHO*", "rev-vdW-DF2": [0.42, 1.32, -1.3, 1.1, 2.9], "r²SCAN+rVV10": [0.38, 1.36, -1.8, 0.8, 2.6], "optB88-vdW": [0.41, 1.33, -1.4, 1.1, 2.8], "RPBE": [0.44, 1.35, -1.7, 0.8, 2.6], "bonds_at_the_saddle": "C–O 1.91 Å", "log10_prefactor": 12.7}, {"step": "CHCHO* → CHCO* + H*", "rev-vdW-DF2": [-0.21, 0.59, 7.4, 8.4, 9.1], "r²SCAN+rVV10": [-0.15, 0.69, 6.3, 7.5, 8.3], "optB88-vdW": [-0.16, 0.63, 7.0, 8.1, 8.8], "RPBE": [-0.39, 0.5, 8.4, 9.2, 9.8], "bonds_at_the_saddle": "C–H 1.14 Å", "log10_prefactor": 13.6}, {"step": "CHC* + O* → CHCO*", "times": "2", "rev-vdW-DF2": [0.01, 1.58, -3.9, -1.0, 1.1], "r²SCAN+rVV10": [0.12, 1.69, -5.1, -1.9, 0.3], "optB88-vdW": [-0.01, 1.53, -3.4, -0.5, 1.5], "RPBE": [-0.21, 1.57, -3.9, -0.9, 1.1], "bonds_at_the_saddle": "C–O 1.89 Å", "log10_prefactor": 12.9}, {"step": "CHCO* + O* → CHC(O)O*", "times": "3", "note": "Its lowest proposed path had no saddle. Any further barrier is the height of a pose on that path over the lowest one.", "rev-vdW-DF2": [-0.08, 0.49, 8.3, 9.3, 10.1], "r²SCAN+rVV10": [-0.13, 0.49, 8.3, 9.3, 10.1], "optB88-vdW": [-0.1, 0.43, 8.9, 9.8, 10.5], "RPBE": [-0.11, 0.45, 8.7, 9.7, 10.4], "log10_prefactor": 13.6}, {"step": "CHC(O)O* + O* → CC(O)O* + OH*", "times": "3", "rev-vdW-DF2": [0.2, 0.73, 6.4, 7.6, 8.4], "r²SCAN+rVV10": [0.21, 0.77, 6.0, 7.2, 8.0], "optB88-vdW": [0.29, 0.79, 5.8, 7.0, 7.9], "RPBE": [0.06, 0.81, 5.5, 6.8, 7.7], "bonds_at_the_saddle": "C–H 1.38 Å, H–O 1.26 Å", "log10_prefactor": 14.0}, {"step": "CC(O)O* → CO2* + C*", "times": "3", "rev-vdW-DF2": [-0.49, 0.61, 7.7, 8.8, 9.6], "r²SCAN+rVV10": [-0.72, 0.63, 7.5, 8.6, 9.4], "optB88-vdW": [-0.42, 0.59, 7.9, 8.9, 9.7], "RPBE": [-0.15, 0.55, 8.3, 9.3, 10.0], "bonds_at_the_saddle": "C–C 2.05 Å", "log10_prefactor": 14.1}, {"step": "CO2* → CO2(g)", "times": "9", "rev-vdW-DF2": [0.3, 0.3, 13.0, 13.1, 13.1], "r²SCAN+rVV10": [0.59, 0.59, 10.5, 11.6, 12.3], "optB88-vdW": [13.0, 13.1, 13.1], "RPBE": [-0.64, 0.0, 13.0, 13.1, 13.1], "log10_prefactor": 15.7}, {"step": "2 OH* → H2O* + O*", "times": "3", "rev-vdW-DF2": [0.47, 0.47, 9.8, 10.8, 11.4], "r²SCAN+rVV10": [0.59, 0.59, 8.5, 9.7, 10.6], "optB88-vdW": [0.47, 0.47, 9.8, 10.8, 11.3], "RPBE": [0.35, 0.35, 10.9, 11.2, 11.5], "bonds_at_the_saddle": "O–H 1.22 Å, H–O 1.22 Å", "log10_prefactor": 14.9}, {"step": "H2O* → H2O(g)", "times": "3", "rev-vdW-DF2": [0.56, 0.56, 9.5, 10.3, 10.9], "r²SCAN+rVV10": [0.72, 0.72, 7.8, 9.0, 9.7], "optB88-vdW": [0.56, 0.56, 9.5, 10.3, 10.9], "RPBE": [0.14, 0.14, 13.0, 13.1, 13.1], "log10_prefactor": 15.3}, {"step": "C* + O* → CO*", "times": "3", "rev-vdW-DF2": [-0.7, 1.42, -2.4, 0.2, 2.1], "r²SCAN+rVV10": [-0.64, 1.54, -3.7, -0.9, 1.2], "optB88-vdW": [-0.81, 1.34, -1.6, 0.9, 2.7], "RPBE": [-1.04, 1.44, -2.6, 0.1, 2.0], "bonds_at_the_saddle": "C–O 2.00 Å", "log10_prefactor": 12.7}, {"step": "CO* + O* → CO2*", "times": "6", "rev-vdW-DF2": [0.86, 0.95, 2.3, 4.0, 5.2], "r²SCAN+rVV10": [0.84, 1.04, 1.4, 3.3, 4.6], "optB88-vdW": [0.95, 1.0, 1.4, 3.2, 4.5], "RPBE": [1.14, 1.14, -0.6, 1.6, 3.1], "bonds_at_the_saddle": "C–O 1.71 Å", "log10_prefactor": 12.4}, {"step": "H* + O* → OH*", "times": "2", "rev-vdW-DF2": [-0.02, 0.82, 5.0, 6.5, 7.5], "r²SCAN+rVV10": [-0.02, 0.93, 3.8, 5.5, 6.7], "optB88-vdW": [-0.04, 0.86, 4.6, 6.1, 7.2], "RPBE": [-0.07, 0.84, 4.8, 6.2, 7.3], "bonds_at_the_saddle": "O–H 1.40 Å", "log10_prefactor": 13.6}]}, {"dose": "H2", "sum": "5/2 H2(g) + 5/2 O* → 5/2 H2O(g)", "steps": [{"step": "H2(g) → H2*", "times": "5/2", "rev-vdW-DF2": [-0.05, 0.0, 5.8, 5.7, 5.7], "r²SCAN+rVV10": [-0.07, 0.0, 5.8, 5.7, 5.7], "optB88-vdW": [-0.06, 0.0, 5.8, 5.7, 5.7], "RPBE": [0.03, 0.03, 5.8, 5.7, 5.7]}, {"step": "H2* → 2 H*, with no saddle by assumption", "times": "5/2", "note": "Many starts of H2* fell apart as they relaxed on the learned potential PET-MAD, so the simulation lets it split and rejoin with no saddle, beside any path that has one. DFT didn't test that.", "reaction_energy_eV": {"rev-vdW-DF2": -1.24, "r²SCAN+rVV10": -1.51, "optB88-vdW": -1.13, "RPBE": -1.04}}, {"step": "H* + O* → OH*", "times": "5", "values": "as above"}, {"step": "2 OH* → H2O* + O*", "times": "5/2", "values": "as above"}, {"step": "H2O* → H2O(g)", "times": "5/2", "values": "as above"}]}]}, "competing_reactions": {"fastest_steps_of_each_reactant_and_ligand": {"Ir(CH2CHCHCH2)(Cp)*": [{"step": "Ir(CH2CHCHCH2)(Cp)* + O* → Ir(cyclo[CCHCHCHCH])(CH2CHCHCH2)* + OH*", "rev-vdW-DF2": [-4.28, 0.15, 12.0, 12.0, 12.1], "r²SCAN+rVV10": [-4.62, 0.14, 12.1, 12.1, 12.1], "optB88-vdW": [-4.16, 0.17, 11.8, 11.9, 11.9], "RPBE": [-3.4, 0.36, 9.7, 10.1, 10.5], "bonds_at_the_saddle": "C–H 1.36 Å, H–O 1.45 Å", "log10_prefactor": 13.3}, {"step": "Ir(CH2CHCHCH2)(Cp)* → Ir(CH2CHCHCH2)* + (Cp)*", "values": "as above"}, {"step": "Ir(CH2CHCHCH2)(Cp)* + O* → Ir(CH2CHCHCH2)* + cyclo[CH(O)CHCHCHCH]*", "note": "Its top isn't a converged saddle, but is held where a learned potential's was.", "rev-vdW-DF2": [-3.67, 9.0, 9.5, 9.9], "r²SCAN+rVV10": [-3.96, 0.32, 9.1, 9.6, 10.0], "optB88-vdW": [-3.62, 9.0, 9.5, 9.9], "RPBE": [-2.83, 0.36, 8.6, 9.2, 9.7], "log10_prefactor": 12.4}, {"step": "Ir(CH2CHCHCH2)(Cp)* → Ir(CH2CHCHCH2)Cp(g)", "rev-vdW-DF2": [1.49, 1.49, 1.4, 4.1, 6.0], "r²SCAN+rVV10": [1.89, 1.89, -2.8, 0.7, 3.1], "optB88-vdW": [1.43, 1.43, 2.1, 4.7, 6.5], "RPBE": [-0.16, 0.0, 13.0, 13.1, 13.1], "log10_prefactor": 17.2}], "O2*": [{"step": "O2* → 2 O*", "rev-vdW-DF2": [-2.23, 0.08, 12.4, 12.5, 12.6], "r²SCAN+rVV10": [-2.42, 0.14, 11.7, 11.9, 12.1], "optB88-vdW": [-2.26, 0.06, 12.6, 12.7, 12.8], "RPBE": [-2.06, 0.08, 12.3, 12.5, 12.6], "bonds_at_the_saddle": "O–O 1.61 Å", "log10_prefactor": 13.2}, {"step": "O2* → O2(g)", "rev-vdW-DF2": [2.0, 2.0, -4.0, -0.4, 2.1], "r²SCAN+rVV10": [1.94, 1.94, -3.5, 0.0, 2.5], "optB88-vdW": [2.02, 2.02, -4.3, -0.6, 1.9], "RPBE": [1.32, 1.32, 3.2, 5.5, 7.1], "log10_prefactor": 17.1}], "H2*": [{"step": "H2* → 2 H*, with no saddle by assumption", "values": "as above"}, {"step": "H2* → H2(g)", "values": "as above"}], "CH2CHCHCH2*": [{"step": "CH2CHCHCH2* → CH2CHCHCH* + H*", "rev-vdW-DF2": [-0.3, 0.37, 9.9, 10.4, 10.7], "r²SCAN+rVV10": [-0.4, 0.32, 10.4, 10.8, 11.1], "optB88-vdW": [-0.2, 0.48, 8.8, 9.5, 10.0], "RPBE": [-0.17, 0.49, 8.6, 9.3, 9.8], "bonds_at_the_saddle": "C–H 1.49 Å", "log10_prefactor": 13.7}, {"step": "CH2CHCHCH2* + O* → CH2CHCHCH* + OH*", "rev-vdW-DF2": [-0.32, 0.95, 4.3, 5.7, 6.7], "r²SCAN+rVV10": [-0.42, 0.91, 4.7, 6.0, 7.0], "optB88-vdW": [1.1, 2.7, 4.4, 5.6], "RPBE": [1.12, 2.5, 4.2, 5.4], "bonds_at_the_saddle": "C–H 1.47 Å, H–O 1.14 Å", "log10_prefactor": 14.0}, {"step": "CH2CHCHCH2* → CH2CHCHCH2(g)", "rev-vdW-DF2": [3.05, 3.05, -13.5, -8.0, -4.1], "r²SCAN+rVV10": [3.48, 3.48, -18.0, -11.7, -7.3], "optB88-vdW": [2.94, 2.94, -12.3, -7.0, -3.2], "RPBE": [1.73, 1.73, 0.6, 3.6, 5.8], "log10_prefactor": 18.9}], "(Cp)*": [{"step": "(Cp)* → CHCHCHCHCH*", "values": "as above"}, {"step": "(Cp)* + O* → cyclo[CCHCHCHCH]* + OH*", "rev-vdW-DF2": [0.54, 1.08, 1.6, 3.5, 4.8], "r²SCAN+rVV10": [0.5, 1.09, 1.6, 3.5, 4.8], "optB88-vdW": [0.56, 1.14, 1.0, 3.0, 4.4], "RPBE": [0.55, 1.15, 0.9, 2.9, 4.3], "bonds_at_the_saddle": "C–H 1.71 Å, H–O 1.05 Å", "log10_prefactor": 13.0}, {"step": "(Cp)* → cyclo[CCHCHCHCH]* + H*", "rev-vdW-DF2": [0.57, 1.29, 1.0, 3.2, 4.8], "r²SCAN+rVV10": [0.51, 1.31, 0.8, 3.0, 4.6], "optB88-vdW": [0.6, 1.32, 0.7, 2.9, 4.5], "RPBE": [0.62, 1.33, 0.7, 2.9, 4.5], "bonds_at_the_saddle": "C–H 1.62 Å", "log10_prefactor": 14.6}]}, "the_precursor_alone": {"about": "One dose and purge of the precursor on the clean face at 400 °C, in rev-vdW-DF2's simulation.", "gases_given_off_less_taken_up_per_nm2": {"H2(g)": 5.2, "Ir(CH2CHCHCH2)Cp(g)": -1.7, "C2H2(g)": 0.22}, "left_on_each_nm2": {"CHCHCCHC*": 2.2, "C*": 1.4, "CHC*": 0.48, "C2*": 0.3, "CCHCHCHC*": 0.087, "CHCCHC*": 0.057}, "doubt": "For its gases to leave at 400 °C, the model's crowding has to weaken their binding: C2H2's by at least 1.2 eV. On a real face they may stay, or react in another way.", "one_of_its_routes": "Ir(CH2CHCHCH2)Cp(g) → Ir(s) + CHCHCCHC* + 3 H2(g) + 2 CHC*", "steps": [{"step": "Ir(CH2CHCHCH2)Cp(g) → Ir(CH2CHCHCH2)(Cp)*", "values": "as above"}, {"step": "Ir(CH2CHCHCH2)(Cp)* → Ir(CH2CHCHCH2)* + (Cp)*", "values": "as above"}, {"step": "(Cp)* → CHCHCHCHCH*", "values": "as above"}, {"step": "Ir(CH2CHCHCH2)* → Ir(CH2CHCHCH)* + H*", "values": "as above"}, {"step": "Ir(CH2CHCHCH)* → Ir* + CH2CHCHCH*", "values": "as above"}, {"step": "CHCHCHCHCH* → CHCHCCHCH* + H*", "values": "as above"}, {"step": "CHCHCCHCH* → CHCHCCHC* + H*", "rev-vdW-DF2": [0.44, 1.2, 1.8, 3.9, 5.3], "r²SCAN+rVV10": [0.37, 1.21, 1.7, 3.8, 5.2], "optB88-vdW": [0.48, 1.25, 1.3, 3.4, 4.9], "RPBE": [0.5, 1.24, 1.3, 3.4, 4.9], "bonds_at_the_saddle": "C–H 1.46 Å", "log10_prefactor": 14.4}, {"step": "CH2CHCHCH* → CH2CHCCH* + H*", "values": "as above"}, {"step": "CH2CHCCH* → CHCHCCH* + H*", "values": "as above"}, {"step": "CHCHCCH* → CHCCHC* + H*", "values": "as above"}, {"step": "CHCCHC* → 2 CHC*", "values": "as above"}, {"step": "2 H* → H2*, with no saddle by assumption", "times": "3", "values": "as above"}, {"step": "H2* → H2(g)", "times": "3", "values": "as above"}, {"step": "Ir* → Ir(s)", "values": "as above"}]}, "by_thermodynamics": {"about": "Each reactant's most favourable overall reaction by itself or with the film, whatever its rate, among the calculated solids and this network's gases, by rev-vdW-DF2's free energy at 300 °C.", "Ir(CH2CHCHCH2)Cp": {"reaction": "Ir(CH2CHCHCH2)Cp(g) → Ir(s) + 25/4 C(s) + 11/4 CH4(g)", "electronic energy, and free energy at 200, 300 and 400 °C with each gas at 1 bar, in eV": {"rev-vdW-DF2": [-5.25, -6.23, -6.42, -6.59], "r²SCAN+rVV10": [-5.4, -6.39, -6.57, -6.75], "optB88-vdW": [-5.38, -6.36, -6.55, -6.72], "RPBE": [-4.21, -5.2, -5.38, -5.56]}, "agreement": "The functionals agree on the sign at 300 °C, where they differ by up to 1.19 eV, or 19% of its mean size."}, "O2": {"reaction": "Ir(s) + O2(g) → IrO2(s)", "electronic energy, and free energy at 200, 300 and 400 °C with each gas at 1 bar, in eV": {"rev-vdW-DF2": [-2.81, -1.81, -1.61, -1.41], "r²SCAN+rVV10": [-2.98, -1.98, -1.78, -1.58], "optB88-vdW": [-3.06, -2.06, -1.87, -1.67], "RPBE": [-1.8, -0.8, -0.61, -0.41]}, "agreement": "The functionals agree on the sign at 300 °C, where they differ by up to 1.26 eV, or 86% of its mean size."}, "H2": "none"}, "decomposition_in_the_gas": {"method": "Single points in Gaussian bases in our DFT code, on PBE0-D3(BJ) structures, for the single steps that a search with the learned potential OrbMol-v2 found likeliest. Saddles have transition-state theory's rates, and bonds that break without one a ceiling, from rejoining at every collision. The rates are for 10 Pa of the vapour in 100 Pa of N2, and are forward ones alone, so less is lost where the products rejoin. Surfaces, chains and routes of several steps aren't counted, and can be far faster. Against 5 measured rates of silanes' and aluminium alkyls' eliminations at high pressure, the rates were off by a mean factor of 18.1 in ωB97M-V, 19.8 in PBE0-D3(BJ) and 86.0 in r²SCAN-D4. As free-energy barriers, in ωB97M-V, 8 differences between them of over 0.2 eV (0.68 on average) were 29% off, and 100% had the right sign. So ωB97M-V missed our pass mark (tenfold, with differences under 50% off and 85% right in sign). No transition metal's rate was checked, nor the slowing at low pressure. These rates aren't in the simulation.", "Ir(CH2CHCHCH2)Cp": {"fastest_at_400_°C": "Ir(CH2CHCHCH2)Cp → IrCp + CH2CHCHCH2", "log10 of a ceiling on the calculated channels' forward rate per second at 200, 300 and 400 °C": {"ωB97M-V": [-28.4, -20.1, -14.1], "PBE0-D3(BJ)": [-26.9, -19.2, -13.7], "r²SCAN-D4": [-26.0, -18.4, -13.0], "ωB97M(2)": [-28.5, -20.4, -14.8], "CCSD(T)": [-28.2, -20.2, -14.5]}}, "O2": {"fastest_at_400_°C": "O2 → 2 O", "log10 of a ceiling on the calculated channels' forward rate per second at 200, 300 and 400 °C": {"ωB97M-V": [-48.3, -38.7, -32.0], "PBE0-D3(BJ)": [-49.1, -39.4, -32.5], "r²SCAN-D4": [-51.4, -41.2, -34.1], "ωB97M(2)": [-47.9, -38.4, -31.7], "CCSD(T)": [-45.8, -36.6, -30.2]}}, "H2": {"fastest_at_400_°C": "H2 → 2 H", "log10 of a ceiling on the calculated channels' forward rate per second at 200, 300 and 400 °C": {"ωB97M-V": [-39.8, -31.6, -25.8], "PBE0-D3(BJ)": [-38.0, -30.1, -24.5], "r²SCAN-D4": [-39.4, -31.3, -25.6], "ωB97M(2)": [-39.8, -31.6, -25.8], "CCSD(T)": [-40.2, -31.9, -26.1]}}}}, "simulated_growth": {"about": "Simulated every 25 °C. Growth is the metal's atoms a nm² in the last cycle, and counts from 0.15. It's unlimited, as in chemical vapour deposition, if it's over 30 or if a dose of the precursor by itself still deposits over a quarter as much after 200 to 1,900 s of it, on the shared steps, which lack any traps or routes that this cycle's add. That deposit may then still be changing, by tenfold or more. What one reactant deposits otherwise is named at about that share, and etching is a net loss of the metal. Such rates assume an endless supply of gas. Self-limited growth needn't be saturated, since the cycle may clear the residues that stop a reactant by itself. A window is where growth is self-limited, the metal's share of the deposit is within 9 at.% of the film's, the precursor doesn't go on depositing with its residues, and no foreign solid is named. One is named only if it's favoured at the end of every dose (in unlimited growth, of the precursor's), among the elements and the incomplete set of compounds, nearly all binary, that were calculated. The face also has to hold over one atom a nm² of each of its foreign elements, even if only in whole ligands, so a solid may be favoured within a window too. Of several, the one that gains most for each of its atoms is named, though another may be more stable. Wherever growth passed those tests as self-limited, up to five cycles were also run with the precursor's dose 100 times as long, and likewise with that of any co-reactant with Al or Zn. The precursor's part of a deposit is its metal, and that co-reactant's is all the rest. Unless that part was then under 4.5 atoms a nm², or under 7.5 times the usual growth, whole runs followed with the dose 10 and 100 times as long, and one that swings gives its mean. A rise from one length to the next is steep if each usual dose's length adds over 0.15 atoms a nm², and over a quarter of the usual growth. Growth doesn't count as self-limited where that part passes 45 atoms a nm² (80 for the precursor on a metal, with a co-reactant of Si or B, or with one of Al or Zn where the precursor alone deposits under 0.15) with or after a steep rise, even if it then levels off. Where the hundredfold dose gave under 45, but over 13.5 and over 22.5 times the usual growth, a dose 1,000 times as long was run too, which counts only if its own rise is steep. All those runs start from the clean face, which a longer dose can poison sooner, so a rise can be missed. The amounts are given up to 400 °C, and not for the further runs. All four functionals put every checked deposition from a halide, a carbonyl or RuO4 too far uphill, by about half of its enthalpy's mean size, so a lack of growth, or etching, may be false even where they agree.", "doubt": "The precursor's carbon has no sink in the model's main runs, so any that stays shuts the face, and limits the growth by assumption. A lack of deposition by the precursor alone, or a window's upper end, is therefore no sign that it's stable. In the other limit, if its carbon can also become graphite with no barrier, which may be too easy, the precursor alone first goes on depositing at 225 °C in rev-vdW-DF2. Only bare C atoms and chains become graphite, so any other fragments can jam the face, and delay that by over 100 K. IrO2 or IrO3 leaves as fast as its vapour pressure in the model allows at 325 to 650 °C in rev-vdW-DF2; 500 to 650 °C in r²SCAN+rVV10; 350 to 650 °C in optB88-vdW. That rate is an upper bound, and the pressure can be several powers of ten off, so any etching, onset or end of growth there is unsure. Up to 400 °C the film is etched as IrO3 in only some functionals (400 °C in rev-vdW-DF2; 400 °C in optB88-vdW; 50 to 400 °C in RPBE), so that may be their error. At 50 °C that gas's vapour pressure is about 1e-21 Pa in rev-vdW-DF2, 1e-30 Pa in r²SCAN+rVV10, 1e-22 Pa in optB88-vdW and 1e2 Pa in RPBE.", "rev-vdW-DF2": {"outcomes": {"50 to 350 °C": "self-limited growth", "375 °C": "no growth of Ir", "400 to 650 °C": "etching"}, "°C": [100, 150, 200, 250, 300, 350, 400], "Ir in a cycle": [1.7, 1.3, 1.7, 1.7, 1.7, 1.3, -5.0], "Ir from the precursor alone, with no sink for its carbon": [0, 0, 0, 0, 0, 0, 0], "Ir from the precursor alone, if its residues can form solids, and its carbon graphite, with no barrier": [0, 0, 0.01, 0, 21, 370], "C left in broken ligands by its first dose": [15, 15, 15, 15, 15, 15, 14]}, "r²SCAN+rVV10": {"outcomes": {"50 to 550 °C": "self-limited growth", "575 to 650 °C": "etching"}, "°C": [100, 150, 200, 250, 300, 350, 400], "Ir in a cycle": [1.7, 1.7, 1.7, 1.7, 1.7, 1.7, 1.7], "Ir from the precursor alone, with no sink for its carbon": [0, 0, 0, 0, 0, 0, 0], "Ir from the precursor alone, if its residues can form solids, and its carbon graphite, with no barrier": [0, 0, 0.013, 0, 0, 20], "C left in broken ligands by its first dose": [15, 15, 15, 15, 15, 15, 15]}, "optB88-vdW": {"outcomes": {"50 to 375 °C": "self-limited growth", "400 to 650 °C": "etching"}, "°C": [100, 150, 200, 250, 300, 350, 400], "Ir in a cycle": [1.7, 1.5, 1.7, 1.7, 1.7, 1.6, -0.38], "Ir from the precursor alone, with no sink for its carbon": [0, 0, 0, 0, 0, 0, 0.063], "Ir from the precursor alone, if its residues can form solids, and its carbon graphite, with no barrier": [0, 0, 0, 1.6, 2.5, 13, 240], "C left in broken ligands by its first dose": [15, 15, 15, 15, 15, 15, 15]}, "RPBE": {"outcomes": {"50 to 650 °C": "etching"}, "°C": [100, 150, 200, 250, 300, 350, 400], "Ir in a cycle": [-20000, -13000000, -12000000, -10000000, -8800000, -7600000, -6500000], "Ir from the precursor alone, with no sink for its carbon": [0, 0, 0, 0, 0, 0, 0], "Ir from the precursor alone, if its residues can form solids, and its carbon graphite, with no barrier": [0, 0, 0, 0, 0, 0, 0], "C left in broken ligands by its first dose": [0, 0, 0, 0.01, 0.024, 0.051, 0.097]}, "rev-vdW-DF2, if every adsorbate crowds every other": {"50 to 75 °C": "self-limited growth, with solid C favoured", "100 to 200 °C": "self-limited growth", "225 °C": "self-limited growth, with solid C favoured", "250 to 350 °C": "self-limited growth", "375 °C": "no growth of Ir", "400 to 650 °C": "etching"}}, "one_simulated_cycle": {"about": "Cycle 4 of rev-vdW-DF2's simulation at 200 °C, on each nm². Only the largest amounts are given.", "doses": [{"dose": "Ir(CH2CHCHCH2)Cp", "gases_given_off_less_taken_up": {"H2(g)": 4.3, "Ir(CH2CHCHCH2)Cp(g)": -1.7}, "left_after_its_purge": {"CHCCHC*": 1.6, "CHCHCCHCH*": 1.5, "CHCHCCHC*": 0.17, "H*": 0.097, "CHC*": 0.086}}, {"dose": "O2", "gases_given_off_less_taken_up": {"O2(g)": -24, "CO2(g)": 15, "H2O(g)": 5.0, "CH2CHCCH(g)": 0.013}, "left_after_its_purge": {"O*": 13, "IrO*": 0.054}}, {"dose": "H2", "gases_given_off_less_taken_up": {"H2(g)": -13, "H2O(g)": 13}, "left_after_its_purge": {"H*": 0.081}}]}, "simulated_window_up_to_400_°C": {"rev-vdW-DF2": "50 to 350 °C", "r²SCAN+rVV10": "50 to 400 °C", "optB88-vdW": "50 to 375 °C", "RPBE": "none", "agreement": "The functionals disagree on whether there is one.", "rev-vdW-DF2, if every adsorbate crowds every other": "100 to 200 and 250 to 350 °C", "rev-vdW-DF2, if the steps whose tops weren't found have no barrier": "50 to 350 °C", "what the precursor's own deposition leaves of each window if its carbon can also become graphite with no barrier": {"rev-vdW-DF2": "50 to 250 °C", "r²SCAN+rVV10": "50 to 300 °C", "optB88-vdW": "50 to 225 °C"}, "caveat": "Within rev-vdW-DF2's window, a long dose of the precursor by itself favours solid C. It might go on decomposing on that solid, which the model can't show, so a real window may end far lower.", "solids_within_a_cycle": "At 200 °C rev-vdW-DF2 favours solid C after Ir(CH2CHCHCH2)Cp, by 0.82 eV an atom; and IrO2 after O2, by 0.51 eV an atom. The model keeps such atoms on top, for another dose to remove, so a real film may be less pure, or that solid."}}